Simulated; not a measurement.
{"material": "amorphous Sc₀.₉Hf₀.₁O₁.₅₅ on Si", "family": "amorphous insulators on silicon, germanium and other cubic channels", "design": {"channel": "Si", "host": "Sc", "guest": "Hf", "share": 0.1, "nitrogen": 0}, "what": "one periodic stack of amorphous Sc₀.₉Hf₀.₁O₁.₅₅ and Si(001), with two interfaces", "formula": "Hf5Sc42O89Si88", "method": "A stack is periodic, with two abrupt interfaces on Si(001), and has no native oxide, interlayer, hydrogen or fixed charge. The insulator has just enough extra anions to take the electrons of the faces' cut bonds. The insulator was melted and quenched between the faces by the learned potential PET-MAD, with every mass set to 25 u, under restraints that keep the channel whole, its back bonds free of anions, the anions apart and the film unpolarised. Then r²SCAN relaxed it for up to about eight steps at one k-point, with the channel's inner planes held, and lined up the two sides by the potentials at their atoms. The insulator's edges are medians over 6 cells of the glass alone, which PET-MAD quenched and r²SCAN relaxed. They are from PBE0 with 1/ε∞ of exact exchange, in one snapshot of PET-MAD's zero-point and 300 K vibrations. The channel's edges are HSE06's at r²SCAN's lattice, with the valence edge raised as spin–orbit coupling raises r²SCAN's. The code is our DFT code, but for the channel's lattice and spin–orbit shift and the glass's ε∞, which are VASP's.", "check_against_measurements": {"summary": "This method failed its check, against internal photoemission from one group on 12 channels and photoemission from seven groups on silicon. Between channels, a change in the insulator's conduction edge over the channel's valence edge was 0.68 eV off (root mean square), where 0.5 was allowed and predicting no change gives 0.70. A change of insulator was 0.69 eV off for electrons, against 0.64, and 0.87 for holes, against 0.92. Without silica, both were about twice as far off as predicting no change. Against internal photoemission, the conduction edges of insulators other than silica lay 0.5 eV too low on silicon, on average, and 0.5 eV too high on germanium. Barriers for holes were 0.7 eV too high on average, and Al₂O₃'s and HfO₂'s on silicon 0.9 to 2.3 eV too high. Nine of the alloy channels weren't compared, SiGe among them. The channel's gap, which the barrier for electrons subtracts, is unchecked, as are the density, the permittivity and the bonds.", "properties": {}}, "caveats": ["The potential feels no long-range field, and it sets where the ions near the interface end up, and so the interface's dipole. Melting eight pairs again in r²SCAN moved their mean barriers by up to 0.7 eV, and the standard errors leave that out.", "A stack has a gap if r²SCAN gives it over 0.3 eV at its one k-point. The others are averaged in, and the mean is unsound if they are the majority.", "By our own rule, a cell is partly crystallised if its cations' strongest Bragg peak is over half a perfect crystal's. Glassy ones have 0.15 to 0.4 of it, and some lie between.", "The hybrid's gaps of these glasses can miss those of real films by about 2 eV either way. Silica's is 9.9 eV against a measured 8.9 (Afanas'ev and Stesmans, 2000)."], "against_photoemission": "This very pair wasn't compared. In the check's Sc₂O₃ on Si, the insulator's conduction edge over the channel's valence edge is 0.33 eV below one group's measured value, and the barrier for holes is 0.51 eV above what follows from that group's gap of the insulator. This design may miss by another amount.", "this_stack": {"electron_barrier_ev": 1.55, "hole_barrier_ev": 3.181, "r2scan_gap_at_one_k_point_ev": 1.26}, "mean_of_all_stacks": {"electron_barrier_ev": 1.532, "hole_barrier_ev": 3.198, "percent_with_a_gap": 100.0}, "partly_crystallised": false, "strongest_bragg_peak_of_the_cations": 0.261, "mean_atom_of_the_channel_faces": {"bonds_to_insulator_anions": 2.0, "bonds_to_insulator_cations": 0.0, "bonds_along_the_face": 0.0, "share_with_under_four_bonds": 0.0}, "largest_force_left_ev_angstrom": 0.038, "quench_ps": 13.8, "structure_from_learned_potential": {"lattice_angstrom": [[10.88, 0.0, 0.0], [0.0, 10.88, 0.0], [0.0, 0.0, 31.37]], "sites_fractional": [["Si", 0.0386, 0.0285, 0.4411], ["Si", 0.2577, 0.224, 0.4297], ["Si", 0.9778, 0.4722, 0.4444], ["Si", 0.264, 0.7655, 0.4264], ["Si", 0.4753, 0.971, 0.4354], ["Si", 0.7589, 0.2736, 0.4374], ["Si", 0.524, 0.533, 0.4354], ["Si", 0.7485, 0.7226, 0.4357], ["Si", 0.1313, 0.3764, 0.3966], ["Si", 0.3841, 0.1115, 0.3861], ["Si", 0.1208, 0.8833, 0.3901], ["Si", 0.3841, 0.6292, 0.3876], ["Si", 0.6256, 0.3814, 0.3919], ["Si", 0.8783, 0.1268, 0.3977], ["Si", 0.6324, 0.8702, 0.3952], ["Si", 0.882, 0.6121, 0.3924], ["Si", 0.002, 0.2517, 0.3505], ["Si", 0.2483, 0.9972, 0.3448], ["Si", 0.9984, 0.7488, 0.3487], ["Si", 0.25, 0.4995, 0.3487], ["Si", 0.5033, 0.2526, 0.3475], ["Si", 0.7538, 0.0021, 0.351], ["Si", 0.508, 0.7559, 0.3464], ["Si", 0.7513, 0.5001, 0.3468], ["Si", 0.125, 0.125, 0.3035], ["Si", 0.375, 0.375, 0.3035], ["Si", 0.125, 0.625, 0.3035], ["Si", 0.375, 0.875, 0.3035], ["Si", 0.625, 0.125, 0.3035], ["Si", 0.875, 0.375, 0.3035], ["Si", 0.625, 0.625, 0.3035], ["Si", 0.875, 0.875, 0.3035], ["Si", 0.0, 0.0, 0.2601], ["Si", 0.25, 0.25, 0.2601], ["Si", 0.0, 0.5, 0.2601], ["Si", 0.25, 0.75, 0.2601], ["Si", 0.5, 0.0, 0.2601], ["Si", 0.75, 0.25, 0.2601], ["Si", 0.5, 0.5, 0.2601], ["Si", 0.75, 0.75, 0.2601], ["Si", 0.125, 0.375, 0.2168], ["Si", 0.375, 0.125, 0.2168], ["Si", 0.125, 0.875, 0.2168], ["Si", 0.375, 0.625, 0.2168], ["Si", 0.625, 0.375, 0.2168], ["Si", 0.875, 0.125, 0.2168], ["Si", 0.625, 0.875, 0.2168], ["Si", 0.875, 0.625, 0.2168], ["Si", 0.0, 0.25, 0.1734], ["Si", 0.25, 0.0, 0.1734], ["Si", 0.0, 0.75, 0.1734], ["Si", 0.25, 0.5, 0.1734], ["Si", 0.5, 0.25, 0.1734], ["Si", 0.75, 0.0, 0.1734], ["Si", 0.5, 0.75, 0.1734], ["Si", 0.75, 0.5, 0.1734], ["Si", 0.125, 0.125, 0.1301], ["Si", 0.375, 0.375, 0.1301], ["Si", 0.125, 0.625, 0.1301], ["Si", 0.375, 0.875, 0.1301], ["Si", 0.625, 0.125, 0.1301], ["Si", 0.875, 0.375, 0.1301], ["Si", 0.625, 0.625, 0.1301], ["Si", 0.875, 0.875, 0.1301], ["Si", 0.0019, 0.9947, 0.0866], ["Si", 0.2516, 0.2508, 0.0871], ["Si", 0.9929, 0.5064, 0.0861], ["Si", 0.2518, 0.752, 0.0854], ["Si", 0.5009, 0.999, 0.084], ["Si", 0.7518, 0.2504, 0.0883], ["Si", 0.5023, 0.4971, 0.087], ["Si", 0.7541, 0.7529, 0.0829], ["Si", 0.1183, 0.3748, 0.0473], ["Si", 0.3785, 0.1332, 0.0414], ["Si", 0.1302, 0.8798, 0.0401], ["Si", 0.3807, 0.6238, 0.0437], ["Si", 0.6337, 0.3761, 0.0445], ["Si", 0.8754, 0.1239, 0.0468], ["Si", 0.6308, 0.8796, 0.0372], ["Si", 0.8847, 0.6346, 0.0361], ["Si", 0.013, 0.2318, 0.004], ["Si", 0.2281, 0.0349, 0.9993], ["Si", 0.0448, 0.738, 0.99], ["Si", 0.231, 0.5117, 0.0068], ["Si", 0.5285, 0.239, 0.9997], ["Si", 0.7461, 0.0332, 0.9959], ["Si", 0.5239, 0.7224, 0.9978], ["Si", 0.7354, 0.5169, 0.999], ["Sc", 0.4463, 0.93, 0.9301], ["Sc", 0.2964, 0.5803, 0.5056], ["O", 0.5363, 0.2752, 0.8553], ["O", 0.1922, 0.3056, 0.6107], ["O", 0.6286, 0.3926, 0.7029], ["O", 0.2802, 0.9886, 0.9529], ["Sc", 0.4472, 0.0512, 0.7029], ["Sc", 0.5668, 0.5051, 0.6497], ["O", 0.234, 0.5923, 0.8854], ["Hf", 0.0461, 0.6874, 0.8822], ["Sc", 0.2354, 0.2393, 0.7566], ["O", 0.7673, 0.4653, 0.953], ["Sc", 0.7391, 0.2446, 0.6657], ["Hf", 0.8121, 0.509, 0.601], ["O", 0.6959, 0.3139, 0.7853], ["O", 0.7473, 0.5599, 0.5461], ["O", 0.0011, 0.9848, 0.6958], ["O", 0.57, 0.1105, 0.5611], ["O", 0.8526, 0.7877, 0.7752], ["Sc", 0.8593, 0.6261, 0.8071], ["O", 0.3826, 0.4355, 0.6555], ["O", 0.191, 0.3701, 0.8046], ["Sc", 0.3716, 0.7225, 0.5949], ["Sc", 0.0632, 0.488, 0.5534], ["Sc", 0.846, 0.7384, 0.5363], ["O", 0.2731, 0.0557, 0.5377], ["O", 0.2624, 0.4306, 0.9649], ["O", 0.6338, 0.6291, 0.4543], ["Sc", 0.1927, 0.9561, 0.8901], ["O", 0.4982, 0.0178, 0.4843], ["Sc", 0.2685, 0.2709, 0.667], ["Sc", 0.0226, 0.2161, 0.6046], ["O", 0.0663, 0.6181, 0.8174], ["Sc", 0.0787, 0.9865, 0.5472], ["Sc", 0.2021, 0.7422, 0.7941], ["O", 0.9426, 0.871, 0.5728], ["O", 0.5371, 0.0454, 0.8925], ["O", 0.2729, 0.0741, 0.8547], ["O", 0.4958, 0.7093, 0.6424], ["Sc", 0.4569, 0.0956, 0.8341], ["O", 0.3072, 0.9363, 0.7154], ["Sc", 0.8782, 0.4067, 0.9088], ["O", 0.014, 0.0412, 0.8679], ["O", 0.6708, 0.2359, 0.4768], ["O", 0.3527, 0.8517, 0.8868], ["O", 0.3453, 0.2497, 0.4714], ["Sc", 0.694, 0.9915, 0.7425], ["Hf", 0.9514, 0.8208, 0.7186], ["O", 0.0764, 0.861, 0.768], ["O", 0.8223, 0.0201, 0.9519], ["Sc", 0.5183, 0.1966, 0.5072], ["O", 0.8209, 0.4931, 0.8553], ["Hf", 0.1749, 0.428, 0.9106], ["O", 0.279, 0.3149, 0.8792], ["O", 0.0874, 0.1584, 0.784], ["O", 0.4821, 0.7589, 0.9497], ["Sc", 0.6613, 0.7911, 0.6596], ["O", 0.4408, 0.905, 0.5762], ["O", 0.9507, 0.389, 0.592], ["Sc", 0.3897, 0.7826, 0.6918], ["O", 0.347, 0.0928, 0.6472], ["O", 0.2186, 0.5942, 0.5821], ["O", 0.4088, 0.7123, 0.5276], ["O", 0.2576, 0.7978, 0.6423], ["O", 0.4408, 0.439, 0.7702], ["Sc", 0.2259, 0.2334, 0.5235], ["O", 0.9972, 0.7738, 0.6587], ["O", 0.38, 0.7177, 0.8131], ["O", 0.628, 0.1267, 0.9829], ["O", 0.7182, 0.9064, 0.6159], ["Sc", 0.1818, 0.9876, 0.6693], ["O", 0.1302, 0.8317, 0.8489], ["O", 0.8622, 0.0271, 0.7732], ["O", 0.0575, 0.1802, 0.5448], ["Sc", 0.6652, 0.419, 0.8362], ["O", 0.1928, 0.832, 0.5538], ["Sc", 0.5768, 0.6144, 0.5285], ["O", 0.6915, 0.3826, 0.622], ["O", 0.7775, 0.2458, 0.8939], ["O", 0.393, 0.2283, 0.7153], ["Sc", 0.774, 0.4207, 0.7423], ["O", 0.1498, 0.1609, 0.6985], ["Sc", 0.3377, 0.8867, 0.519], ["Sc", 0.3452, 0.4976, 0.718], ["Sc", 0.0934, 0.7489, 0.603], ["Sc", 0.3804, 0.3775, 0.8317], ["O", 0.8662, 0.2772, 0.712], ["Sc", 0.9001, 0.9577, 0.6332], ["Sc", 0.9144, 0.1389, 0.9134], ["O", 0.2258, 0.4209, 0.5291], ["O", 0.6268, 0.6178, 0.9923], ["Sc", 0.3941, 0.6741, 0.8752], ["O", 0.1946, 0.3886, 0.7186], ["O", 0.5492, 0.0566, 0.7774], ["O", 0.2125, 0.6919, 0.4673], ["O", 0.8686, 0.3692, 0.4515], ["O", 0.8355, 0.7616, 0.4745], ["O", 0.0458, 0.7836, 0.9398], ["O", 0.664, 0.7793, 0.5368], ["Sc", 0.1002, 0.4929, 0.7671], ["O", 0.4667, 0.6388, 0.7224], ["O", 0.6343, 0.1324, 0.7041], ["Sc", 0.3322, 0.426, 0.5885], ["O", 0.3918, 0.2648, 0.5577], ["O", 0.4944, 0.291, 0.9535], ["O", 0.3604, 0.8714, 0.4486], ["O", 0.9613, 0.6288, 0.578], ["O", 0.082, 0.0272, 0.6148], ["O", 0.0163, 0.5316, 0.9145], ["Sc", 0.9779, 0.1377, 0.7335], ["Sc", 0.5108, 0.6072, 0.7843], ["O", 0.2182, 0.6236, 0.7445], ["O", 0.6888, 0.5601, 0.7872], ["Sc", 0.3964, 0.0918, 0.5859], ["O", 0.0185, 0.9673, 0.4866], ["O", 0.9234, 0.5274, 0.7546], ["O", 0.1461, 0.1372, 0.4509], ["O", 0.039, 0.2976, 0.8883], ["O", 0.117, 0.131, 0.9859], ["O", 0.7286, 0.6158, 0.6462], ["O", 0.501, 0.5296, 0.849], ["O", 0.3814, 0.2205, 0.7964], ["O", 0.5466, 0.8909, 0.7005], ["O", 0.8988, 0.7689, 0.8551], ["Sc", 0.1413, 0.2098, 0.8444], ["Hf", 0.9598, 0.9101, 0.8158], ["O", 0.4823, 0.5395, 0.5811], ["Sc", 0.5433, 0.2619, 0.7527], ["O", 0.1434, 0.6252, 0.9911], ["Sc", 0.6019, 0.2088, 0.9106], ["O", 0.9428, 0.2735, 0.9613], ["O", 0.461, 0.5058, 0.4823], ["Sc", 0.6206, 0.9353, 0.5645], ["O", 0.7889, 0.8793, 0.6974], ["O", 0.862, 0.1414, 0.6321], ["O", 0.0173, 0.516, 0.4916]]}, "structure_after_r2scan": {"lattice_angstrom": [[10.88, 0.0, 0.0], [0.0, 10.88, 0.0], [0.0, 0.0, 31.37]], "sites_fractional": [["Si", 0.03, 0.0281, 0.4387], ["Si", 0.2514, 0.2211, 0.4283], ["Si", 0.977, 0.4735, 0.4417], ["Si", 0.2614, 0.7756, 0.4241], ["Si", 0.4763, 0.9726, 0.4343], ["Si", 0.753, 0.2809, 0.4401], ["Si", 0.5131, 0.5287, 0.4318], ["Si", 0.7357, 0.7175, 0.4351], ["Si", 0.1281, 0.375, 0.3952], ["Si", 0.3823, 0.1118, 0.3858], ["Si", 0.1174, 0.8883, 0.3879], ["Si", 0.3753, 0.63, 0.3865], ["Si", 0.6229, 0.3805, 0.3914], ["Si", 0.8704, 0.1303, 0.399], ["Si", 0.6295, 0.8697, 0.3946], ["Si", 0.8778, 0.6139, 0.3926], ["Si", 0.9979, 0.2489, 0.3503], ["Si", 0.2489, 0.9982, 0.3437], ["Si", 0.9968, 0.7479, 0.3481], ["Si", 0.2467, 0.4979, 0.3475], ["Si", 0.5026, 0.2517, 0.347], ["Si", 0.7524, 0.0023, 0.3507], ["Si", 0.5058, 0.7553, 0.3462], ["Si", 0.7504, 0.4995, 0.3465], ["Si", 0.125, 0.125, 0.3035], ["Si", 0.375, 0.375, 0.3035], ["Si", 0.125, 0.625, 0.3035], ["Si", 0.375, 0.875, 0.3035], ["Si", 0.625, 0.125, 0.3035], ["Si", 0.875, 0.375, 0.3035], ["Si", 0.625, 0.625, 0.3035], ["Si", 0.875, 0.875, 0.3035], ["Si", 0.0, 0.0, 0.2601], ["Si", 0.25, 0.25, 0.2601], ["Si", 0.0, 0.5, 0.2601], ["Si", 0.25, 0.75, 0.2601], ["Si", 0.5, 0.0, 0.2601], ["Si", 0.75, 0.25, 0.2601], ["Si", 0.5, 0.5, 0.2601], ["Si", 0.75, 0.75, 0.2601], ["Si", 0.125, 0.375, 0.2168], ["Si", 0.375, 0.125, 0.2168], ["Si", 0.125, 0.875, 0.2168], ["Si", 0.375, 0.625, 0.2168], ["Si", 0.625, 0.375, 0.2168], ["Si", 0.875, 0.125, 0.2168], ["Si", 0.625, 0.875, 0.2168], ["Si", 0.875, 0.625, 0.2168], ["Si", 0.0, 0.25, 0.1734], ["Si", 0.25, 0.0, 0.1734], ["Si", 0.0, 0.75, 0.1734], ["Si", 0.25, 0.5, 0.1734], ["Si", 0.5, 0.25, 0.1734], ["Si", 0.75, 0.0, 0.1734], ["Si", 0.5, 0.75, 0.1734], ["Si", 0.75, 0.5, 0.1734], ["Si", 0.125, 0.125, 0.1301], ["Si", 0.375, 0.375, 0.1301], ["Si", 0.125, 0.625, 0.1301], ["Si", 0.375, 0.875, 0.1301], ["Si", 0.625, 0.125, 0.1301], ["Si", 0.875, 0.375, 0.1301], ["Si", 0.625, 0.625, 0.1301], ["Si", 0.875, 0.875, 0.1301], ["Si", 0.9999, 0.9953, 0.0863], ["Si", 0.2505, 0.2502, 0.0867], ["Si", 0.9935, 0.5059, 0.0859], ["Si", 0.2502, 0.7507, 0.085], ["Si", 0.5, 0.999, 0.0848], ["Si", 0.7499, 0.2516, 0.0885], ["Si", 0.4999, 0.4974, 0.0873], ["Si", 0.7556, 0.751, 0.0835], ["Si", 0.1167, 0.3738, 0.0466], ["Si", 0.374, 0.1273, 0.0411], ["Si", 0.1246, 0.876, 0.0394], ["Si", 0.3766, 0.6201, 0.0432], ["Si", 0.6281, 0.3741, 0.0447], ["Si", 0.8713, 0.1245, 0.0468], ["Si", 0.6304, 0.8786, 0.0397], ["Si", 0.8818, 0.6304, 0.0354], ["Si", 0.0082, 0.2316, 0.0039], ["Si", 0.2201, 0.0304, 0.999], ["Si", 0.0396, 0.7334, 0.989], ["Si", 0.2273, 0.5088, 0.0045], ["Si", 0.5227, 0.2346, 0.0008], ["Si", 0.7395, 0.0306, 0.9975], ["Si", 0.5236, 0.7242, 0.0017], ["Si", 0.728, 0.5147, 0.9997], ["Sc", 0.4263, 0.9219, 0.9294], ["Sc", 0.2578, 0.5542, 0.4905], ["O", 0.5105, 0.2664, 0.8552], ["O", 0.1536, 0.2961, 0.6103], ["O", 0.5985, 0.3734, 0.7005], ["O", 0.2614, 0.9824, 0.9511], ["Sc", 0.4138, 0.0352, 0.6956], ["Sc", 0.5341, 0.4886, 0.6467], ["O", 0.2091, 0.5738, 0.8812], ["Hf", 0.028, 0.675, 0.8807], ["Sc", 0.2073, 0.2195, 0.7548], ["O", 0.7541, 0.4558, 0.9541], ["Sc", 0.7035, 0.2304, 0.6641], ["Hf", 0.7778, 0.492, 0.5974], ["O", 0.6638, 0.2982, 0.7835], ["O", 0.7094, 0.5436, 0.5437], ["O", 0.9657, 0.9731, 0.6918], ["O", 0.5346, 0.0978, 0.5613], ["O", 0.8227, 0.7671, 0.7733], ["Sc", 0.8358, 0.6071, 0.8057], ["O", 0.353, 0.4136, 0.654], ["O", 0.1645, 0.3517, 0.8021], ["Sc", 0.3252, 0.708, 0.5941], ["Sc", 0.0415, 0.4793, 0.5543], ["Sc", 0.8044, 0.7257, 0.537], ["O", 0.2379, 0.0322, 0.5319], ["O", 0.2504, 0.4278, 0.9615], ["O", 0.62, 0.6239, 0.4513], ["Sc", 0.1727, 0.9388, 0.8895], ["O", 0.5121, 0.024, 0.4813], ["Sc", 0.2345, 0.2559, 0.6651], ["Sc", 0.9888, 0.204, 0.6017], ["O", 0.0435, 0.6046, 0.8141], ["Sc", 0.0436, 0.9717, 0.5458], ["Sc", 0.173, 0.7292, 0.7898], ["O", 0.9011, 0.8608, 0.5713], ["O", 0.5164, 0.038, 0.892], ["O", 0.2514, 0.0596, 0.8543], ["O", 0.4534, 0.7, 0.64], ["Sc", 0.4344, 0.0864, 0.8347], ["O", 0.2747, 0.9254, 0.7127], ["Sc", 0.8548, 0.3963, 0.9079], ["O", 0.9927, 0.0275, 0.8661], ["O", 0.6621, 0.2487, 0.4797], ["O", 0.3324, 0.8335, 0.887], ["O", 0.334, 0.2457, 0.4714], ["Sc", 0.6576, 0.9741, 0.7401], ["Hf", 0.912, 0.8136, 0.7173], ["O", 0.0464, 0.8478, 0.7651], ["O", 0.8163, 0.0134, 0.9536], ["Sc", 0.5043, 0.1945, 0.507], ["O", 0.7902, 0.48, 0.8543], ["Hf", 0.1498, 0.413, 0.9101], ["O", 0.2516, 0.3013, 0.8772], ["O", 0.0585, 0.139, 0.7824], ["O", 0.4753, 0.7694, 0.9556], ["Sc", 0.6216, 0.777, 0.6559], ["O", 0.4025, 0.8817, 0.5693], ["O", 0.9192, 0.3762, 0.5878], ["Sc", 0.352, 0.7655, 0.6913], ["O", 0.3102, 0.0769, 0.6427], ["O", 0.1739, 0.5744, 0.5911], ["O", 0.3544, 0.6725, 0.5281], ["O", 0.2177, 0.7905, 0.6421], ["O", 0.4118, 0.4237, 0.7678], ["Sc", 0.1979, 0.2152, 0.5191], ["O", 0.9575, 0.7515, 0.6598], ["O", 0.3522, 0.704, 0.8081], ["O", 0.6227, 0.1242, 0.9832], ["O", 0.6748, 0.8918, 0.6112], ["Sc", 0.1463, 0.9733, 0.6664], ["O", 0.1101, 0.8185, 0.8457], ["O", 0.8348, 0.0026, 0.7684], ["O", 0.0307, 0.1668, 0.5425], ["Sc", 0.6357, 0.4068, 0.8341], ["O", 0.1516, 0.8114, 0.5563], ["Sc", 0.5353, 0.5957, 0.5281], ["O", 0.6594, 0.3659, 0.6195], ["O", 0.758, 0.2323, 0.8955], ["O", 0.3618, 0.2068, 0.7132], ["Sc", 0.7426, 0.4033, 0.7405], ["O", 0.1171, 0.1457, 0.697], ["Sc", 0.2834, 0.8496, 0.5153], ["Sc", 0.3181, 0.4794, 0.7154], ["Sc", 0.0529, 0.729, 0.6051], ["Sc", 0.3526, 0.3644, 0.8299], ["O", 0.8324, 0.2588, 0.7097], ["Sc", 0.8568, 0.9478, 0.6305], ["Sc", 0.9004, 0.1311, 0.9135], ["O", 0.2052, 0.4126, 0.5289], ["O", 0.6259, 0.6211, 0.9912], ["Sc", 0.3657, 0.6598, 0.8695], ["O", 0.1672, 0.3707, 0.7172], ["O", 0.5292, 0.0445, 0.7792], ["O", 0.2015, 0.7204, 0.4679], ["O", 0.8665, 0.3752, 0.4543], ["O", 0.8147, 0.7552, 0.4763], ["O", 0.0366, 0.7756, 0.9375], ["O", 0.6198, 0.76, 0.5331], ["Sc", 0.0758, 0.4766, 0.765], ["O", 0.4422, 0.6184, 0.7177], ["O", 0.599, 0.1141, 0.7018], ["Sc", 0.3008, 0.41, 0.587], ["O", 0.3527, 0.2442, 0.557], ["O", 0.483, 0.2858, 0.9548], ["O", 0.3619, 0.8741, 0.4477], ["O", 0.9244, 0.6146, 0.5752], ["O", 0.0452, 0.0149, 0.6124], ["O", 0.9938, 0.5206, 0.9122], ["Sc", 0.9479, 0.1227, 0.7313], ["Sc", 0.4843, 0.5914, 0.78], ["O", 0.1936, 0.6102, 0.7401], ["O", 0.6622, 0.5441, 0.7845], ["Sc", 0.3581, 0.0689, 0.5806], ["O", 0.0081, 0.9597, 0.4831], ["O", 0.8969, 0.4985, 0.7558], ["O", 0.136, 0.1389, 0.4504], ["O", 0.0124, 0.2844, 0.8849], ["O", 0.1123, 0.1306, 0.9868], ["O", 0.6913, 0.6025, 0.6417], ["O", 0.4732, 0.5178, 0.8451], ["O", 0.3566, 0.2066, 0.7949], ["O", 0.5114, 0.8735, 0.6999], ["O", 0.8799, 0.7541, 0.8531], ["Sc", 0.1155, 0.1929, 0.8428], ["Hf", 0.9364, 0.8965, 0.8143], ["O", 0.4555, 0.517, 0.5825], ["Sc", 0.5131, 0.2392, 0.7511], ["O", 0.1411, 0.6231, 0.9879], ["Sc", 0.5816, 0.2002, 0.911], ["O", 0.9427, 0.2725, 0.9598], ["O", 0.4405, 0.4961, 0.477], ["Sc", 0.5804, 0.9212, 0.5579], ["O", 0.7511, 0.8683, 0.6927], ["O", 0.8255, 0.129, 0.6289], ["O", 0.0374, 0.5212, 0.4866]]}, "definitions": "The barrier for holes is the channel's valence edge less the insulator's, and that for electrons is the insulator's conduction edge less the channel's. By our own rule, the glass's valence edge passes over one filled level for every 20 anions, which in oxides usually puts it 0.2 to 0.7 eV under the highest, and with nitrogen can put it further. Its conduction edge passes over up to as many empty levels that are spread over fewer than ten atoms.", "run_times": ["r²SCAN and HSE06 on the channel's crystal in our DFT code (8 atoms): 26 s on 16 vCPUs (Intel Xeon).", "melt, quench and vibrations of the glass with PET-MAD, 6 runs (102 atoms): 848 to 882 s each on 4 vCPUs (Intel Xeon).", "r²SCAN relaxation of the glass in our DFT code, 6 runs (102 atoms): 96 to 300 s each on 16 vCPUs (AMD EPYC, Intel Xeon).", "levels of the glass in our DFT code, once with HSE06 and twice with dielectric-dependent PBE0, 6 runs (102 atoms): 408 to 604 s each on 16 vCPUs (AMD EPYC, Intel Xeon).", "melt and quench of the insulator on the channel with PET-MAD, 10 runs (224 atoms): 501 to 1,150 s each on 16 vCPUs (AMD EPYC, Intel Xeon).", "r²SCAN relaxation of the stack in our DFT code, 10 runs (224 atoms): 119 to 291 s each on 16 vCPUs (AMD EPYC, Intel Xeon)."]}